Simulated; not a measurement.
{"series": "Capture at the (0/-1) level of H_i in α-quartz SiO₂, alone and with a neighbouring defect", "what_changes": "the neighbour", "about": "These values are gathered from the members' own records, and the series may have further members that aren't given here. A pair of members is compared in the methods that have both. The methods disagree on it if two put it in opposite orders, each by more than any stated margin, and it's otherwise too close to tell if one is within that margin. Signs are counted likewise. A percentage is null where the mean size is within the margin. Agreement between methods doesn't show that they're right.", "quantities": [{"quantity": "the level above the valence band, in eV", "methods_and_checks": ["DFT, in supercells of 120 to 224 sites, with the screened hybrid HSE06, r²SCAN with 1/ε∞ of exact exchange (DD-r²SCAN), the middle-range hybrid HISS and plain r²SCAN. Each has its own band edges and its own curves, along the line between the two charges' minima. A small v is a vacancy. HSE06's levels passed their lab check, missing 55 measured ones, mostly in Si, Ge and GaN, by 0.13 eV on average (10% of the gap), while HISS's and r²SCAN's failed it. HSE06's differences within a host missed by 0.14 eV, nearly their own mean size, its only three in oxides were about 0.4 eV too shallow, and no gate oxide or silicon nitride was checked."], "members": [{"member": "H_i", "note": "0 is never the stable charge. Its own record has further notes.", "DD-r²SCAN": 6.59, "HISS": 5.5, "r²SCAN": 3.87}, {"member": "v_O–H_i", "note": "0 is never the stable charge. Its own record has further notes.", "DD-r²SCAN": 7.1, "HISS": 5.94, "r²SCAN": 4.35}, {"member": "C_O–H_i", "note": "Its own record has further notes.", "DD-r²SCAN": 7.07, "HISS": 5.99, "r²SCAN": 4.32}, {"member": "Mg_Si–H_i", "note": "Its own record has further notes.", "DD-r²SCAN": 3.68, "HISS": 2.52, "r²SCAN": 1.29}, {"member": "Al_Si–H_i", "note": "-1 is never the stable charge. Its own record has further notes.", "DD-r²SCAN": 8.93, "HISS": 8.02, "r²SCAN": 6.21}, {"member": "P_Si–H_i", "note": "-1 is never the stable charge. Its own record has further notes.", "DD-r²SCAN": 9.18, "HISS": 8.23, "r²SCAN": 6.31}, {"member": "Ga_Si–H_i", "note": "-1 is never the stable charge. Its own record has further notes. In Ga_Si–H_i(-1), Ga has left its site.", "DD-r²SCAN": 9.14, "HISS": 8.18, "r²SCAN": 6.31}, {"member": "Ge_Si–H_i", "note": "0 is never the stable charge. Its own record has further notes. In Ge_Si–H_i(0), Ge has left its site. In Ge_Si–H_i(-1), Ge has left its site.", "DD-r²SCAN": 6.39, "HISS": 5.28, "r²SCAN": 3.67}, {"member": "As_Si–H_i", "note": "-1 is never the stable charge. Its own record has further notes. In As_Si–H_i(0), As has left its site. In As_Si–H_i(-1), As has left its site.", "DD-r²SCAN": 8.96, "HISS": 7.97, "r²SCAN": 6.14}, {"member": "Sn_Si–H_i", "note": "Its own record has further notes. In Sn_Si–H_i(-1), Sn has left its site.", "HISS": 5.14, "r²SCAN": 3.58}]}, {"quantity": "the mean of the two charges' relaxation energies, in eV", "methods_and_checks": ["DFT, in supercells of 120 to 224 sites, with the screened hybrid HSE06, r²SCAN with 1/ε∞ of exact exchange (DD-r²SCAN), the middle-range hybrid HISS and plain r²SCAN. Each has its own band edges and its own curves, along the line between the two charges' minima. A small v is a vacancy. These missed their lab check: 20 in HSE06, mostly in GaN, were too large by 0.17 eV on average (53% of their mean), as an offset and not a factor, though changes within a host were good to 28%."], "members": [{"member": "H_i", "note": "0 is never the stable charge. Its own record has further notes.", "DD-r²SCAN": 2.82, "HISS": 2.84, "r²SCAN": 2.51}, {"member": "v_O–H_i", "note": "0 is never the stable charge. Its own record has further notes.", "DD-r²SCAN": 2.62, "HISS": 2.61, "r²SCAN": 2.34}, {"member": "C_O–H_i", "note": "Its own record has further notes.", "DD-r²SCAN": 1.21, "HISS": 1.21, "r²SCAN": 1.15}, {"member": "Mg_Si–H_i", "note": "Its own record has further notes.", "DD-r²SCAN": 1.77, "HISS": 1.64, "r²SCAN": 0.84}, {"member": "Al_Si–H_i", "note": "-1 is never the stable charge. Its own record has further notes. HSE06's, DD-r²SCAN's, HISS's and r²SCAN's rest on an extended curve.", "DD-r²SCAN": 5.19, "HISS": 5.11}, {"member": "P_Si–H_i", "note": "-1 is never the stable charge. Its own record has further notes. HSE06's, DD-r²SCAN's, HISS's and r²SCAN's rest on an extended curve."}, {"member": "Ga_Si–H_i", "note": "-1 is never the stable charge. Its own record has further notes. In Ga_Si–H_i(-1), Ga has left its site. HSE06's, DD-r²SCAN's, HISS's and r²SCAN's rest on an extended curve."}, {"member": "Ge_Si–H_i", "note": "0 is never the stable charge. Its own record has further notes. In Ge_Si–H_i(0), Ge has left its site. In Ge_Si–H_i(-1), Ge has left its site.", "DD-r²SCAN": 1.86, "HISS": 1.85, "r²SCAN": 1.64}, {"member": "As_Si–H_i", "note": "-1 is never the stable charge. Its own record has further notes. In As_Si–H_i(0), As has left its site. In As_Si–H_i(-1), As has left its site. HSE06's, DD-r²SCAN's, HISS's and r²SCAN's rest on an extended curve."}, {"member": "Sn_Si–H_i", "note": "Its own record has further notes. In Sn_Si–H_i(-1), Sn has left its site.", "HISS": 1.75, "r²SCAN": 1.57}]}, {"quantity": "the classical barrier to capturing an electron, in eV, where the level is in the gap and the curves give one under 2.5", "methods_and_checks": ["DFT, in supercells of 120 to 224 sites, with the screened hybrid HSE06, r²SCAN with 1/ε∞ of exact exchange (DD-r²SCAN), the middle-range hybrid HISS and plain r²SCAN. Each has its own band edges and its own curves, along the line between the two charges' minima. A small v is a vacancy. These missed their lab check: half of 16 in HSE06 were 0.12 to 2.3 eV where the measured activation energy is under 0.09, so a high one doesn't show that the real capture is slow."], "members": [{"member": "H_i", "note": "0 is never the stable charge. Its own record has further notes.", "r²SCAN": 0.01}, {"member": "v_O–H_i", "note": "0 is never the stable charge. Its own record has further notes.", "HISS": 0.03, "r²SCAN": 0.08}, {"member": "C_O–H_i", "note": "Its own record has further notes."}, {"member": "Mg_Si–H_i", "note": "Its own record has further notes. HSE06's is over 2.5."}, {"member": "Al_Si–H_i", "note": "-1 is never the stable charge. Its own record has further notes. HSE06's, DD-r²SCAN's, HISS's and r²SCAN's rest on an extended curve."}, {"member": "P_Si–H_i", "note": "-1 is never the stable charge. Its own record has further notes. DD-r²SCAN's and r²SCAN's rest on an extended curve."}, {"member": "Ga_Si–H_i", "note": "-1 is never the stable charge. Its own record has further notes. In Ga_Si–H_i(-1), Ga has left its site. HSE06's, DD-r²SCAN's, HISS's and r²SCAN's rest on an extended curve."}, {"member": "Ge_Si–H_i", "note": "0 is never the stable charge. Its own record has further notes. In Ge_Si–H_i(0), Ge has left its site. In Ge_Si–H_i(-1), Ge has left its site."}, {"member": "As_Si–H_i", "note": "-1 is never the stable charge. Its own record has further notes. In As_Si–H_i(0), As has left its site. In As_Si–H_i(-1), As has left its site. HSE06's and DD-r²SCAN's rest on an extended curve.", "HISS": 0.76, "r²SCAN": 0.86}, {"member": "Sn_Si–H_i", "note": "Its own record has further notes. In Sn_Si–H_i(-1), Sn has left its site. HISS's rests on an extended curve."}]}, {"quantity": "the classical barrier to capturing a hole, in eV, where the level is in the gap and the curves give one under 2.5", "methods_and_checks": ["DFT, in supercells of 120 to 224 sites, with the screened hybrid HSE06, r²SCAN with 1/ε∞ of exact exchange (DD-r²SCAN), the middle-range hybrid HISS and plain r²SCAN. Each has its own band edges and its own curves, along the line between the two charges' minima. A small v is a vacancy. These missed their lab check: half of 16 in HSE06 were 0.12 to 2.3 eV where the measured activation energy is under 0.09, so a high one doesn't show that the real capture is slow."], "members": [{"member": "H_i", "note": "0 is never the stable charge. Its own record has further notes. HSE06's and HISS's rest on an extended curve."}, {"member": "v_O–H_i", "note": "0 is never the stable charge. Its own record has further notes. HSE06's is not found, as the level stops moving. In HSE06 the carrier moves to other atoms on the way to the valence band, and the curves follow it."}, {"member": "C_O–H_i", "note": "Its own record has further notes. HSE06's is over 2.5. r²SCAN's rests on an extended curve."}, {"member": "Mg_Si–H_i", "note": "Its own record has further notes. HSE06's is not found, as the level stops moving. DD-r²SCAN's and r²SCAN's rest on an extended curve. In HSE06 the carrier moves to other atoms on the way to the valence band, and the curves follow it."}, {"member": "Al_Si–H_i", "note": "-1 is never the stable charge. Its own record has further notes. HSE06's is not found, as the level stops moving."}, {"member": "P_Si–H_i", "note": "-1 is never the stable charge. Its own record has further notes. HSE06's is over 2.5."}, {"member": "Ga_Si–H_i", "note": "-1 is never the stable charge. Its own record has further notes. In Ga_Si–H_i(-1), Ga has left its site. HSE06's is over 2.5."}, {"member": "Ge_Si–H_i", "note": "0 is never the stable charge. Its own record has further notes. In Ge_Si–H_i(0), Ge has left its site. In Ge_Si–H_i(-1), Ge has left its site. HSE06's is not found, as too few points count. r²SCAN's rests on an extended curve."}, {"member": "As_Si–H_i", "note": "-1 is never the stable charge. Its own record has further notes. In As_Si–H_i(0), As has left its site. In As_Si–H_i(-1), As has left its site. HSE06's is over 2.5."}, {"member": "Sn_Si–H_i", "note": "Its own record has further notes. In Sn_Si–H_i(-1), Sn has left its site. HSE06's is not found, as too few points count. r²SCAN's rests on an extended curve."}]}]}